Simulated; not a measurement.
{"formula": "Ra2NiN2", "space_group": "I4/mmm", "property": "refractive index and optical absorption", "method": {"name": "r²SCAN by independent particles, moved to HSE06's gap, without excitons, local fields, phonons or spin–orbit coupling", "program": "dft", "known_error": "We have no test on magnets, and in our tests on 54 other crystals with direct gaps over 1.2 eV, it missed the refractive index measured below the gap by 3% on average."}, "notes": ["In a magnet one shift for all transitions is crude, and those within an ion's own shell, which colour many such crystals, are missing.", "HSE06 can open a false gap in a magnetic chalcogenide, pnictide or intermetallic compound of V, Cr, Fe, Co or Ni that is really a metal, or make a real gap far too wide: in one of our tests three times the measured one.", "The onsets share the error of HSE06's gap. In our tests on 44 magnetic insulators of 3d metals, HSE06 missed the measured gap, mostly an edge of absorption, by 0.7 eV on average, and was usually too wide.", "The remaining notes are on the crystal's structure and ground state.", "Nearly all the compounds of Ra from which the hull is built are copies of like elements' compounds, so a missing competing phase is likelier than usual.", "r²SCAN can choose the wrong magnetic order, or give one to a crystal that really has none."], "caution": "Some of these results are doubtful; see the notes after them.", "structure": {"cell": {"a": 4.208, "c": 13.129}, "sites": [["Ra", "4e", 0, 0, 0.3544], ["Ni", "2a", 0, 0, 0], ["N", "4e", 0, 0, 0.1325]], "relaxed_in": "r²SCAN", "starting_structure": "a calculated one, made by putting other elements into a structure from the Materials Project or the Crystallography Open Database, with its cell estimated from like compounds, by learned potentials and a fit to DFT's volumes"}, "values": {"refractive_index_at_long_wavelengths": 2.6, "electronic_permittivity": 6.76, "refractive_index_at_589_nm": 3.33, "refractive_index_at_589_nm_by_polarisation": {"across c": 3.33, "along c": 3.32}, "birefringence_at_long_wavelengths": 0.317, "birefringence_at_589_nm": 0.079, "abbe_number": null, "onset_of_direct_absorption_at_1_per_μm_eV": 2.12, "onset_above_band_gap_eV": 0.22, "onset_of_direct_absorption_at_10_per_μm_eV": 2.32, "direct_absorption_at_589_nm_per_μm": 0.73, "efficiency_of_an_ideal_solar_cell_0.5_μm_thick_by_direct_absorption_percent": 19.3}, "ground_state": {"method": "r²SCAN", "program": "dft", "energy_above_hull_meV_per_atom": 0, "magnetic_order": "antiferromagnetic", "kind_of_order_is_decided_in_this_method": false}, "notes_on_the_results": {"notes": ["Every transition is moved up by 0.81 eV, which makes the least direct gap 1.91 eV, as in HSE06. That is also its band gap, to within 0.02 eV.", "The transition across r²SCAN's least direct gap is weak: its Kane energy 2|p|²/m is 0.03 eV, as a mean over polarisations (0.00 across c and 0.10 along c). The first transition at that point whose mean Kane energy is 1 eV or more lies 2.40 eV higher.", "Some polarisation reaches 1 per μm at 2.03 eV, and at 2.18 eV all of them do, a spread of 0.14 eV. By axis, it is first reached at 2.13 eV across c and 2.03 eV along c.", "Up to 9 eV, the mean ε₂, smoothed by 0.1 eV, has 5 peaks, of which the lowest in energy and the most prominent are 8.1 at 2.4 eV, 11 at 3.2 eV, 6.1 at 4.9 eV and 4.4 at 8.0 eV.", "Light of 589 nm lies above the direct gap, so the index there is the real part of a complex one, which we haven't tested and which can change fast with the wavelength. The mean index doesn't rise from 656 nm to 486, where it is 3.03 and 2.30, so it has no Abbe number.", "Sunlight (AM1.5G) offers 17.0 mA/cm² above the band gap of 1.90 eV, of which a film 500 nm thick on a mirror, with no reflection at its front, absorbs 13.1. With only the radiative loss of a perfect absorber with that gap, a film's efficiency would be 19.3%.", "The order of its spins splits polarisations that the given structure makes alike, so the spread of the onsets is unsure, and the birefringence may owe something to that order.", "The remaining notes are on the crystal's structure and ground state.", "The magnetic order is undecided, since the states that were compared may fill their orbitals differently.", "Without a U, the gap in r²SCAN of a compound with moments on an open d shell can be several times too narrow."]}, "run_times": {"this_property": ["HSE06 single point with band energies (10 atoms, 36 k-points, bands at 5 k-points, spin-polarised): 35 s on 32 vCPUs (Intel Xeon).", "r²SCAN single point with independent-particle optics, 2 runs (10 atoms, 200 k-points, spin-polarised): 27 s (1 k-point for the optics, 46 empty bands) and 8.8 min (74 empty bands, k·p interpolation between the k-points) on 16 vCPUs (Intel Xeon).", "Together these used 2.8 vCPU-hours."]}}